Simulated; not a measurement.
{"formula": "Na2BeTiS4", "space_group": "I-4", "property": "spin–orbit splittings at the band edges", "method": {"name": "r²SCAN with spin–orbit coupling", "program": "dft", "known_error": "In our tests on 11 semiconductors with no atom heavier than tellurium, r²SCAN's split-off energies were typically 5% under the measured ones (in Carrier and Wei, arXiv:cond-mat/0403409), while its gaps are usually too narrow, and its spin splittings have had only one test against measurement (Sakano et al., arXiv:1205.3005)."}, "notes": ["The bands, and so the gap, were made self-consistent with spin–orbit coupling, with no atom moved.", "Coordinates of k are in the reciprocal axes of the conventional cell.", "The remaining notes are on the crystal's structure and ground state.", "The gap in r²SCAN is typically 20 to 30% too narrow, by our tests."], "structure": {"cell": {"a": 6.115, "c": 9.458}, "sites": [["Na", "2a", 0, 0, 0], ["Na", "2c", 0, 0.5, 0.25], ["Be", "2b", 0, 0, 0.5], ["Ti", "2d", 0, 0.5, 0.75], ["S", "8g", 0.1703, 0.239, 0.6202]], "relaxed_in": "r²SCAN", "starting_structure": "a calculated one from the Alexandria database"}, "values": {"r²SCAN_gap_without_the_coupling_eV": 2.47, "r²SCAN_gap_with_the_coupling_eV": 2.47, "valence_top_at": "near k = (0.48, 0.02, 0.54)", "conduction_bottom_at": "zone-boundary point k = (0, 0, 1)", "valence_spin_splitting_meV": 2, "valence_spin_splitting_coefficient_α_eV_Å": 0.05, "conduction_spin_splitting_meV": 0, "conduction_spin_splitting_coefficient_α_eV_Å": "under 0.05"}, "ground_state": {"method": "r²SCAN", "program": "dft", "energy_above_hull_meV_per_atom": 87, "magnetic_order": "none"}, "notes_on_the_results": {"notes": ["Without the coupling, neither edge is a threefold level that lies clear of the other bands, so no split-off energy is given.", "Spins at the valence edge: the band's two branches lie 2.5 meV apart. The edge lies 0.041 Å⁻¹ from the zone-boundary point k = (0.5, 0, 0.5), where time reversal makes them meet, and under 1 meV higher than the band there. Near that point they part by 2αk, with a linear coefficient α of 0.05 eV Å along [2 1 −1] and next to nothing across it. The spins keep mostly to one axis, along [3 2 2]. Their component along it makes up 93% of their squared length, with each direction of k weighted by its splitting squared. The points that are equivalent to it, or nearly, have other axes, and over them all the share is 42%. Rashba's pattern makes up 39% of the spins' squared length, with the same weights.", "Spins at the conduction edge: the band's two branches lie within 1 meV of each other. Near the zone-boundary point k = (0, 0, 1) they have no splitting that is linear in k, or one with a coefficient under 0.05 eV Å. The fit gives about 0.005, which is too small to be resolved here."]}, "run_times": {"this_property": ["r²SCAN+SOC single point with band energies (8 atoms, 4×4×4 k-mesh, with a search for the band edges over many further k-points): 14 s on 16 vCPUs (Intel Xeon)."]}}